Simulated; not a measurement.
{"formula": "Ra6Ru3O12Cl2", "space_group": "P-3m1", "property": "Mössbauer parameters", "of": {"nucleus": "99Ru"}, "method": {"name": "r²SCAN", "program": "dft", "known_error": "In our tests its isomer shifts missed 11 measured ones by 0.06 mm/s on average, of a range of 1.9."}, "notes": ["The parameters are for atoms at rest. Velocities are for the γ ray of 89.4 keV. The coupling is eQVzz, for the excited level's tabulated quadrupole moment Q of +231 mb (Stone, IAEA, INDC(NDS)-0833, 2021). A site's number counts its element's sites in the structure's order.", "The hyperfine field rests on the calculated magnetic order, leaves out its orbital and dipolar parts, which can be as large, and isn't given as a value. In our tests on two oxides, with parallel spins, it was 0.9 and 2.9 times the measured one.", "The isomer shift is against Ru metal, from the density at the nucleus by a straight line that is fitted to the measured shifts of 11 sites. Four of those are complex ions, which we calculated in salts of our own choice. We haven't compared this nucleus's calculated couplings with measured ones.", "The gradients are those of the magnetic state, whose order, uneven filling of the orbitals or slight distortion can give a site a gradient or an asymmetry that the structure's symmetry forbids.", "The gradient at Ru depends on how its open d shell is filled, which spin–orbit coupling, left out here, can change. In our tests on four salts of Fe with nearly degenerate d orbitals, the splittings were mostly 1.6 to 3 times too large.", "A range runs over a site's atoms, which the magnetic state makes differ.", "The remaining notes are on the crystal's structure and ground state.", "Nearly all the compounds of Ra from which the hull is built are copies of like elements' compounds, so a missing competing phase is likelier than usual.", "The magnetic orders were compared without spin–orbit coupling, which is strong on Ru, and can change which is lowest.", "r²SCAN can choose the wrong magnetic order, or give one to a crystal that really has none."], "caution": "The crystal's structure or ground state is in some doubt; see the notes after the results.", "structure": {"cell": {"a": 5.976, "c": 15.271}, "sites": [["Ra", "2d", "1/3", "2/3", 0.0766], ["Ra", "2d", "1/3", "2/3", 0.3593], ["Ra", "2d", "1/3", "2/3", 0.7884], ["Ru", "1a", 0, 0, 0], ["Ru", "2c", 0, 0, 0.1727], ["O", "6i", 0.1515, 0.8485, 0.9199], ["O", "6i", 0.157, 0.843, 0.2347], ["Cl", "2d", "1/3", "2/3", 0.5768]], "relaxed_in": "r²SCAN", "starting_structure": "a guess, made by putting other elements into another crystal's structure, with its cell estimated from like compounds, by learned potentials and a fit to DFT's volumes"}, "values": {"sites": {"Ru1": {"isomer_shift_mm_per_s": -0.12, "quadrupole_coupling_mm_per_s": -1.12, "Vzz_1e21_V_per_m2": -14.5, "asymmetry": 0.01, "Vzz_axis": "along c", "contact_hyperfine_field_T": null}, "Ru2": {"isomer_shift_mm_per_s": {"from": -0.04, "to": 0.03}, "quadrupole_coupling_mm_per_s": {"from": -0.44, "to": -0.18}, "Vzz_1e21_V_per_m2": {"from": -5.62, "to": -2.37}, "asymmetry": 0.03, "Vzz_axis": "along c", "contact_hyperfine_field_T": null}}, "mean_isomer_shift_mm_per_s": -0.04}, "ground_state": {"method": "r²SCAN", "program": "dft", "energy_above_hull_meV_per_atom": 7, "magnetic_order": "antiferromagnetic"}, "notes_on_the_results": {"notes": ["At Ru1 the calculation gives a contact hyperfine field of size 36.4 T.", "At Ru2 the calculation gives a contact hyperfine field of size 44.7 T.", "By Löwdin's projections, Ru1's d orbitals hold 6.20 electrons, and dxy + dx²−y² − (dxz + dyz)/2 − dz² is −0.31, with z along the axis of Vzz; Ru2's d orbitals hold 6.10 electrons, and dxy + dx²−y² − (dxz + dyz)/2 − dz² is −0.15, with z along the axis of Vzz. These counts move charge from anions to cations, so they compare only between sites with like neighbours, and to about 0.03 electron. A positive imbalance makes Vzz more positive, but uneven p orbitals, which aren't counted, often outweigh it.", "The remaining notes are on the crystal's structure and ground state.", "In its magnetic order, a distortion shifts atoms by up to 0.03 Å, which is averaged out in the structure that is given.", "Without a U, the gap in r²SCAN of a compound with moments on an open d shell can be several times too narrow."]}, "run_times": {"this_property": ["r²SCAN single point with electric field gradients (46 atoms, 96 k-points, spin-polarised): 8.1 min on 16 vCPUs (Intel Xeon).", "r²SCAN single point (46 atoms, 96 k-points, spin-polarised): 8.3 min on 16 vCPUs (Intel Xeon).", "Together these used 4.4 vCPU-hours."]}}